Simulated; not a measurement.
{"formula": "Sr2HoSbO6", "space_group": "P2_1/c", "property": "refractive index and optical absorption", "method": {"name": "r²SCAN by independent particles, moved to HSE06's gap, without excitons, local fields, phonons or spin–orbit coupling", "program": "our DFT code"}, "notes": ["If p, d or f levels of Sb form a band edge, spin–orbit coupling mixes them, which can brighten a weak or forbidden transition, though not one that parity forbids. The 4f electrons of Ho are held in the core, so every transition from or to them is missing, and the real crystal can absorb light below these onsets.", "The remaining notes are on the crystal's structure and ground state.", "Ho is calculated as trivalent, with its 4f electrons held in the core, so their moment and levels are left out. Its PAW file is pslibrary's, regenerated with an added f projector that was set by agreement with VASP.", "The gap in r²SCAN is usually too narrow, but the 4f levels that are left out, above all Pr's and Tb's, can really lie inside a wide gap, and make the real one narrower still.", "The ground state's values with spin–orbit coupling are our DFT code's without it, plus the changes that VASP finds in r²SCAN, since our DFT code can't add it with our PAW files that hold 4f electrons in the core."], "caution": "The crystal's structure or ground state is in some doubt; see the notes after the results.", "structure": {"cell": {"a": 5.804, "b": 5.847, "c": 10.051, "beta": 125.07}, "sites": [["Sr", "4e", 0.2578, 0.0315, 0.7505], ["Ho", "2a", 0, 0, 0], ["Sb", "2d", 0.5, 0, 0.5], ["O", "4e", 0.1905, 0.0187, 0.2642], ["O", "4e", 0.2675, 0.7023, 0.038], ["O", "4e", 0.3406, 0.228, 0.04]], "relaxed_in": "r²SCAN", "starting_structure": "a calculated one from the Materials Project"}, "values": {"refractive_index_at_long_wavelengths": 1.87, "electronic_permittivity": 3.5, "refractive_index_at_589_nm": 1.9, "refractive_index_at_589_nm_by_polarisation": {"nearly perpendicular to the ab plane": 1.89, "along b": 1.9, "at 4° from a": 1.9}, "birefringence_at_long_wavelengths": 0.009, "birefringence_at_589_nm": 0.01, "abbe_number": 49, "onset_of_direct_absorption_at_1_per_μm_eV": 6.1, "onset_above_band_gap_eV": 0.39, "onset_of_direct_absorption_at_10_per_μm_eV": 6.5, "direct_absorption_at_589_nm_per_μm": 0, "efficiency_of_an_ideal_solar_cell_0.5_μm_thick_by_direct_absorption_percent": 0.0}, "ground_state": {"method": "r²SCAN", "program": "our DFT code", "energy_above_hull_meV_per_atom": 0, "magnetic_order_without_4f_moments": "none"}, "notes_on_the_results": {"notes": ["Every transition is moved up by 1.01 eV, which makes the least direct gap 5.79 eV, as in HSE06. The band gap in HSE06 is 5.71 eV, and without phonons nothing is absorbed between the two.", "The transition across r²SCAN's least direct gap, at Γ, is forbidden or nearly so: its Kane energy 2|p|²/m is under 0.01 eV. The first transition at that point whose mean Kane energy is 1 eV or more lies 0.32 eV higher.", "Direct absorption that is under 1 per μm, but can still matter in a thick piece, begins at the least direct gap of 5.79 eV.", "The polarisations' onsets lie close together: their spread, from where one reaches 1 per μm to where all do, is 0.06 eV.", "Up to 13 eV, the mean ε₂, smoothed, has peaks of 2.4 at 7.1 eV and 5.7 at 9.9 eV.", "The onsets share the error of HSE06's gap. In our tests on crystals other than halides to which it gave 4 to 6 eV, HSE06 missed 14 measured band gaps by 0.4 eV on average, nearly always too narrow, and 28 edges of absorption by as much, either way.", "The remaining notes are on the crystal's structure and ground state.", "Learned potentials relaxed some other structures of this formula and put them higher, and DFT didn't calculate them, so one may still be lower."], "on_the_method": {"known_error": "We have no test with 4f electrons held in the core, and in our tests on 54 other crystals with direct gaps over 1.2 eV, it missed the refractive index measured below the gap by 3% on average."}}, "run_times": {"this_property": ["Our DFT code, HSE06 single point with band energies (20 atoms, 24 k-points, bands at 5 k-points): 1.7 min on 16 vCPUs (AMD EPYC).", "Our DFT code, r²SCAN single point with independent-particle optics, 2 runs (20 atoms, 75 k-points): 33 s (1 k-point for the optics, 68 empty bands) and 9.0 min (90 empty bands) on 4 vCPUs (AMD EPYC).", "Together these used 66 vCPU-minutes."]}}